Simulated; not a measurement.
{"formula": "VPd6Bi", "space_group": "P4/mmm", "property": "plasma frequency and Fermi velocity", "method": {"name": "r²SCAN", "program": "The DFT code and BoltzTraP2 26.3.1", "known_error": "In our tests on 28 metals, its plasma frequencies missed the measured ones by 13% in the median and were mostly too high, most of all in the magnets Fe and FeSn, at 1.7 and 2.6 times the measured."}, "notes": ["BoltzTraP2 interpolated the bands from 540 irreducible k-points. The sums over the Fermi surface are at 300 K, without spin–orbit coupling. The plasma frequency is Drude's, unscreened. All electrons are taken to have one mean free path λ, which isn't calculated. Correlations that make electrons heavier are left out.", "These are the figures of the magnetic order that is given, and can change much with that order.", "The remaining notes are on the crystal's structure and ground state.", "r²SCAN can give a metal moments that are too large, or that the real one lacks, and can choose the wrong order."], "structure": {"cell": {"a": 3.994, "c": 7.984}, "sites": [["V", "1a", 0, 0, 0], ["Pd", "1c", 0.5, 0.5, 0], ["Pd", "1d", 0.5, 0.5, 0.5], ["Pd", "4i", 0, 0.5, 0.2326], ["Bi", "1b", 0, 0, 0.5]], "relaxed_in": "r²SCAN", "starting_structure": "a calculated one from the Alexandria database"}, "values": {"plasma_frequency_eV": 3.04, "rms_fermi_velocity_1e5_m_per_s": 3.2, "resistivity_times_mean_free_path_1e-16_ohm_m2": 18.5, "lowest_plasma_frequency_eV": 2.96, "highest_plasma_frequency_eV": 3.19, "resistivity_times_mean_free_path_along_best_axis_1e-16_ohm_m2": 17.8, "resistivity_times_mean_free_path_along_worst_axis_1e-16_ohm_m2": 18.9}, "ground_state": {"method": "r²SCAN", "program": "dft", "energy_above_hull_meV_per_atom": 9, "magnetic_order": "antiferromagnetic"}, "notes_on_the_results": {"notes": ["The plasma frequency is 2.96 eV in the ab plane and 3.19 along c, with a root mean square of 3.04. On their own k-mesh, these sums have 0.55 states per eV and atom at the Fermi level.", "The resistivity times λ is 18.9 × 10⁻¹⁶ Ω m² in the ab plane and 17.8 along c, with a harmonic mean of 18.5."]}, "run_times": {"this_property": ["r²SCAN single point with band energies, 11 runs (16 atoms, 392 k-points, spin-polarised): from 33 s (bands at 39 k-points) to 78 s (bands at 270 k-points) on 16 vCPUs (AMD EPYC), summing to 10 min.", "BoltzTraP2, band interpolation and Boltzmann transport, 4 runs (16 atoms, 22 bands): from 5 s (39 irreducible k-points) to 9 s (540 irreducible k-points) on 4 vCPUs (AMD EPYC), summing to 27 s.", "Together these used 2.7 vCPU-hours."]}}